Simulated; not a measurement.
{"formula": "Sr2ZnUS5", "space_group": "Cmc2_1", "property": "relaxed structure and formation energy", "method": {"name": "r²SCAN", "program": "dft", "known_error": "On compounds of Pa to Cm in our tests, with or without rVV10, it missed over 50 measured formation enthalpies by 0.07 to 0.08 eV per atom and 147 volumes by 2.2% on average. Its competing phases and elements may have used any of our builds. Put on one zero, their energies agreed within 0.13 meV per atom in nine of ten, but about one magnetic run in fifty ended in another state."}, "notes": ["A learned potential took the relaxation's first steps, and DFT finished it. No distortion of lower symmetry was looked for, except any that an order of spins or orbitals brings, so the crystal may be unstable against one.", "The hull is built from a list of measured and predicted phases of these elements, in the same method. Most of those were relaxed by a learned potential and then loosely by DFT, which in a few left the potential's cell as it was.", "In our tests the cohesive energies of Th to Cm missed by up to 1 eV per atom.", "A label such as Sr1 counts that element's sites, in the structure's order.", "Our list of phases has no other structure of this formula, so none was compared.", "A partly filled 5f shell has several states in r²SCAN, and a calculation can end in one that is up to 0.1 eV per atom above the lowest, with another gap and another ranking of the magnetic orders.", "The moments on uranium are the spins alone, without the orbital moment, which opposes the spin and is usually as large or larger. The real moments on uranium, and their order, may be quite different, or they may vanish.", "Uranium has no stable isotope, so this crystal is radioactive.", "Its gap is called direct or indirect in the zone of the magnetic cell, which is twice as large as the crystal's primitive cell and folds its bands. r²SCAN puts the filled 5f levels of uranium too high and the empty ones too low, so the real gap may be much wider than r²SCAN's.", "r²SCAN can choose the wrong magnetic order, or give one to a crystal that really has none."], "caution": "Some of these results are doubtful; see the notes after them.", "structure": {"cell": {"a": 4.042, "b": 17.347, "c": 12.416}, "sites": [["Sr", "4a", 0, 0.108, 0], ["Sr", "4a", 0, 0.1222, 0.3624], ["Zn", "4a", 0, 0.4459, 0.2488], ["U", "4a", 0, 0.2042, 0.664], ["S", "4a", 0, 0.0489, 0.6489], ["S", "4a", 0, 0.2911, 0.0173], ["S", "4a", 0, 0.3094, 0.3131], ["S", "4a", 0, 0.356, 0.6776], ["S", "4a", 0, 0.4976, 0.9119]], "relaxed_in": "r²SCAN", "before_relaxation": {"source": "a calculated one from the Alexandria database", "space_group": "Cmc2_1", "cell": {"a": 4.019, "b": 17.504, "c": 12.414}, "sites": [["Sr", "4a", 0, 0.1084, 0], ["Sr", "4a", 0, 0.1216, 0.3646], ["Zn", "4a", 0, 0.4444, 0.2444], ["U", "4a", 0, 0.2058, 0.6649], ["S", "4a", 0, 0.0524, 0.6417], ["S", "4a", 0, 0.2898, 0.0186], ["S", "4a", 0, 0.3083, 0.313], ["S", "4a", 0, 0.3563, 0.6783], ["S", "4a", 0, 0.4991, 0.9091]]}}, "values": {"formation_energy_eV_per_atom": -1.912, "energy_above_hull_meV_per_atom": 28, "cohesive_energy_eV_per_atom": 4.72, "band_gap_eV": 0.52, "gap_is_direct": false, "least_direct_gap_eV": 0.68, "density_g_per_cm3": 4.88, "volume_Å3_per_atom": 24.18, "magnetic_order": "antiferromagnetic", "kind_of_order_is_decided_in_this_method": false, "net_moment_μB_per_formula_unit": 0.0, "dimensions_of_bonding": 3, "is_polar": true, "nearest_neighbours_Å": {"Zn–S": 2.25, "U–S": 2.64, "Sr–S": 2.96}, "neighbours": {"Sr1": "8 S at 2.99 to 3.39 Å", "Sr2": "8 S (7 at 2.96 to 3.30 and 1 at 3.78 Å) [1 more S at 3.98 Å]", "Zn": "4 S (1 at 2.25, 2 at 2.37 and 1 at 2.50 Å) [ZnS₄, with angles of 97, 102 and 117°]", "U": "6 S at 2.64 to 2.75 Å [US₆ octahedron, angles 85 to 96°]", "S1": "2 Zn at 2.37 Å (117° apart), 1 U at 2.70 Å and 2 Sr at 3.29 and 3.78 Å", "S2": "2 U at 2.72 Å (96° apart) and 3 Sr (2 at 3.17 and 1 at 3.18 Å)", "S3": "1 Zn at 2.50 Å, 2 U at 2.75 Å and 3 Sr (1 at 3.30 and 2 at 3.39 Å)", "S4": "1 U at 2.64 Å and 4 Sr (2 at 3.06 and 2 at 3.08 Å)", "S5": "1 Zn at 2.25 Å and 4 Sr (2 at 2.96 and 2 at 2.99 Å)"}, "shortest_distances_of_other_pairs_Å": {"Zn–U": 3.46, "Sr–Zn": 3.83}, "lowest_mixture_of_other_formulas": [{"formula": "Sr2US4", "space_group": "Pbam", "share_of_atoms": 0.778, "formation_energy_eV_per_atom": -2.214, "structure_is_from": "Alexandria"}, {"formula": "ZnS", "space_group": "F-43m", "share_of_atoms": 0.222, "formation_energy_eV_per_atom": -0.982, "structure_is_from": "the Materials Project"}], "energy_above_that_mixture_meV_per_atom": 28}, "notes_on_the_results": {"notes": ["Through its 8 S, Sr1 shares faces with 3 Sr, edges with 3 Sr, 2 Zn and 3 U, and corners with 4 Sr, 2 Zn and 3 U. Through its 8 S, Sr2 shares faces with 3 Sr and 1 U, edges with 3 Sr and 2 U, and corners with 4 Sr, 5 Zn and 2 U. Through its 4 S, Zn shares edges with 2 Sr and 2 U, and corners with 7 Sr and 2 Zn (Zn–S–Zn 117°). Through its 6 S, U shares a face with 1 Sr, edges with 5 Sr, 2 Zn and 2 U, and corners with 5 Sr.", "The formation energy is relative to fcc Sr (ferromagnetic in r²SCAN, unlike the real metal; the moments lower that metal by about 8 meV per Sr atom), hcp Zn, α-U and orthorhombic S₈.", "The magnetic order is undecided, since the lowest states are too close to rank with confidence.", "Its bands and formation energy have no values with spin–orbit coupling, since the further runs for that didn't find the crystal's gap again, even without the coupling. In r²SCAN their gaps are 0.36 eV with it and none without it, on their own k-mesh."]}, "run_times": {"relaxation_and_ground_state": ["The learned potential PET-OMat, first guess at the structure, which DFT may not use (18 atoms): 8 s on 4 vCPUs (Intel Xeon).", "r²SCAN single point, 2 runs (18 atoms): 32 s (81 k-points, light settings) and 70 s (24 k-points, spin-polarised) on 4 vCPUs (Intel Xeon).", "r²SCAN single point, 14 runs (spin-polarised): from 20 s (18 atoms, 80 k-points, light settings) to 12 min (72 atoms, 36 k-points, light settings) on 16 vCPUs (Intel Xeon), summing to 23 min.", "r²SCAN relaxation (18 atoms, 120 k-points, spin-polarised, 8 steps): 9.8 min on 16 vCPUs (Intel Xeon).", "r²SCAN single point with band energies, 4 runs (36 atoms, spin-polarised): from 86 s (12 k-points, bands at 15 k-points) to 5.5 min (60 k-points, bands at 77 k-points) on 16 vCPUs (Intel Xeon), summing to 13 min.", "r²SCAN+SOC single point with band energies (36 atoms, 12 k-points, bands at 15 k-points): 5.4 min on 16 vCPUs (Intel Xeon).", "Together these used 14 vCPU-hours."]}}